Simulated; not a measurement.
{"formula": "Ir7Si", "space_group": "Fm-3m", "property": "phonon spectrum", "method": {"name": "harmonic phonons by finite displacements in r²SCAN", "program": "Our DFT code for the forces and phonopy 4.13 for the interpolation, with our own scripts for the force constants and sums", "known_error": "In our tests of r²SCAN, 11 of 136 crystals with a measured structure had an imaginary mode, and in 7 crystals whose lowest mode was at 20i to 73i cm⁻¹, VASP's lay within 9 cm⁻¹ of it."}, "notes": ["The force constants are from frozen waves at 3 distinct wavevectors, on a superlattice that is at least 10 Å across.", "The electrons are smeared by 0.15 eV, which weakens any anomaly that comes from the Fermi surface.", "The zone's boundary is listed only where a wave doubles the cell.", "In a metal an imaginary mode can depend on the functional: in our test on a compound without moments, one of about 70i cm⁻¹ in r²SCAN was a real 75 in PBEsol.", "The k-points can move a metal's low modes far: in our tests a denser mesh raised one by half in one metal, and made a large imaginary one real in another.", "The dispersion's lines are in the reciprocal axes of the conventional cell, and run from Γ up to the wave that doubles the primitive cell. A point with * is interpolated, which is least sure for the lowest branches, and can make a real mode imaginary.", "A negative frequency is an imaginary one.", "The values leave out spin–orbit coupling."], "caution": "Some of these results are doubtful; see the notes after them.", "values": {"has_imaginary_modes": true, "most_imaginary_frequency_cm-1": -61, "most_imaginary_at": "Γ", "highest_frequency_cm-1": 236, "optical_frequencies_at_gamma_cm-1": [-61, -61, -61, 87, 87, 87, 120, 120, 133, 133, 133, 136, 136, 136, 179, 179, 179, 194, 194, 194, 225], "frequencies_at_zone_boundary_cm-1": {"L": [-42, 32, 32, 91, 91, 126, 126, 129, 135, 135, 140, 156, 156, 156, 156, 164, 169, 177, 177, 182, 182, 198, 200, 236], "X": [35, 71, 71, 111, 111, 129, 129, 140, 140, 140, 144, 145, 160, 162, 162, 162, 179, 179, 179, 187, 187, 187, 204, 232]}, "dispersion_cm-1": {"(ζ, 0, 0)": {"ζ = 0": [-61, -61, -61, 0, 0, 0, 87, 87, 87, 120, 120, 133, 133, 133, 136, 136, 136, 179, 179, 179, 194, 194, 194, 225], "ζ = 1/4*": [-55, -50, -50, 34, 34, 58, 105, 105, 109, 124, 126, 135, 135, 137, 137, 137, 142, 178, 179, 179, 193, 193, 197, 223], "ζ = 1/2*": [-36, 20, 20, 67, 67, 104, 130, 132, 134, 134, 135, 135, 141, 143, 143, 147, 165, 179, 179, 180, 189, 189, 205, 216], "ζ = 3/4*": [23, 59, 59, 96, 96, 131, 131, 133, 140, 141, 143, 143, 155, 156, 156, 156, 173, 180, 180, 186, 186, 189, 208, 223], "ζ = 1": [35, 71, 71, 111, 111, 129, 129, 140, 140, 140, 144, 145, 160, 162, 162, 162, 179, 179, 179, 187, 187, 187, 204, 232]}, "(ζ, ζ, 0)": {"ζ = 0": [-61, -61, -61, 0, 0, 0, 87, 87, 87, 120, 120, 133, 133, 133, 136, 136, 136, 179, 179, 179, 194, 194, 194, 225], "ζ = 1/4*": [-54, -40, -32, 45, 46, 80, 102, 119, 128, 128, 130, 136, 136, 139, 140, 141, 151, 175, 179, 183, 191, 194, 196, 220], "ζ = 1/2*": [-32, 43, 70, 82, 83, 123, 125, 130, 135, 143, 146, 147, 150, 154, 156, 162, 166, 177, 182, 188, 189, 194, 210, 212], "ζ = 3/4*": [29, 65, 87, 101, 107, 126, 129, 132, 139, 145, 151, 153, 156, 159, 166, 168, 171, 176, 184, 185, 188, 193, 208, 223], "ζ = 1": [35, 71, 71, 111, 111, 129, 129, 140, 140, 140, 144, 145, 160, 162, 162, 162, 179, 179, 179, 187, 187, 187, 204, 232]}, "(ζ, ζ, ζ)": {"ζ = 0": [-61, -61, -61, 0, 0, 0, 87, 87, 87, 120, 120, 133, 133, 133, 136, 136, 136, 179, 179, 179, 194, 194, 194, 225], "ζ = 1/8*": [-59, -53, -53, 29, 29, 51, 96, 96, 114, 124, 124, 134, 135, 135, 137, 137, 139, 178, 178, 181, 194, 194, 195, 223], "ζ = 1/4*": [-53, -29, -29, 58, 58, 95, 113, 113, 130, 130, 137, 138, 138, 138, 146, 146, 163, 175, 175, 189, 192, 192, 197, 218], "ζ = 3/8*": [-46, 24, 24, 82, 82, 122, 126, 126, 132, 132, 139, 147, 147, 150, 157, 157, 173, 173, 173, 188, 188, 195, 207, 224], "ζ = 1/2": [-42, 32, 32, 91, 91, 126, 126, 129, 135, 135, 140, 156, 156, 156, 156, 164, 169, 177, 177, 182, 182, 198, 200, 236]}}, "density_of_states": {"bin_width_cm-1": 20, "percent_of_modes": [1, 3, 3, 4, 6, 3, 19, 21, 14, 15, 6, 2], "percent_imaginary": 3.7}, "mean_frequency_cm-1": null, "zero_point_energy_meV_per_atom": null, "vibrational_entropy_J_per_K_mol_atoms": null, "isochoric_heat_capacity_J_per_K_mol_atoms": null}, "structure": {"cell": {"a": 7.65}, "sites": [["Ir", "4a", 0, 0, 0], ["Ir", "24d", 0, 0.25, 0.25], ["Si", "4b", 0.5, 0.5, 0.5]], "relaxed_in": "r²SCAN", "starting_structure": "a calculated one from the Alexandria database"}, "ground_state": {"method": "r²SCAN", "program": "our DFT code", "energy_above_hull_meV_per_atom": 109, "magnetic_order": "none"}, "notes_on_the_results": {"notes": ["The imaginary modes weren't calculated again with more k-points, although too few can make one where the bands are steep.", "There are imaginary modes at 2 of the 3 wavevectors that were calculated. The lowest calculated mode is 61i cm⁻¹ at Γ. It has 100% of its kinetic energy on Ir. Ir moves furthest. So the crystal, as calculated, would distort at 0 K, unless zero-point motion prevents it. Heat can make such a structure stable, which harmonic phonons can't show.", "The sums over the modes don't count as values, since they need every mode to be real. With every imaginary mode, which is 3.7% of all, taken as a real one of the same size, the sums over the zone give a mean frequency of 141 cm⁻¹, a zero-point energy of 26.2 meV per atom, and at 298 K an entropy of 37.7 and a heat capacity of 23.9 J/(K·mol of atoms)."]}, "run_times": {"this_property": ["Our DFT code, r²SCAN single point (8 atoms, 10×10×10 k-mesh): 11 s on 4 vCPUs (Intel Xeon).", "Our DFT code, r²SCAN single point, 10 runs: from 23 s (8 atoms, 10×10×10 k-mesh) to 77 s (16 atoms, 500 k-points) on 16 vCPUs, summing to 8.5 min.", "phonopy, phonon spectrum and thermal properties from given force constants (8 atoms): 1 s on 4 vCPUs (Intel Xeon).", "phonopy, phonon density of states from given force constants (8 atoms): 1 s on 4 vCPUs (Intel Xeon).", "phonopy, phonon dispersion from given force constants (8 atoms): 1 s on 4 vCPUs (Intel Xeon).", "Together these used 2.3 vCPU-hours."]}}